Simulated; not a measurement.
{"formula": "GaCr2VO6", "space_group": "R3", "property": "spontaneous polarisation and its reversal", "method": {"name": "r²SCAN+U (U = 1 eV on Cr and 1 eV on V), with a search for a non-polar structure from which the Berry phase could be followed, at 0 K", "program": "The DFT code, with our own scripts for that search", "known_error": "The search can miss a real ferroelectric, as in our tests it did NaNO₂, which reverses by turning its groups."}, "notes": ["The remaining notes are on the crystal's structure and ground state.", "In our tests on oxides, the gap in r²SCAN with a U missed measured ones by 0.5 eV on average, and was about as often too wide as too narrow.", "r²SCAN+U can choose the wrong magnetic order, or give one to a crystal that really has none."], "values": {"spontaneous_polarisation_μC_per_cm2": null, "switching_barrier_upper_bound_meV_per_atom": null, "polar_well_depth_upper_bound_meV_per_atom": null, "ideal_switching_field_upper_bound_MV_per_cm": null}, "structure": {"cell": {"a": 4.999, "c": 13.633}, "sites": [["Ga", "3a", 0, 0, 0], ["Cr", "3a", 0, 0, 0.2025], ["Cr", "3a", 0, 0, 0.7049], ["V", "3a", 0, 0, 0.5035], ["O", "9b", 0.0006, 0.3063, 0.6069], ["O", "9b", 0.0331, 0.672, 0.7725]], "relaxed_in": "r²SCAN+U (U = 1 eV on Cr and 1 eV on V)", "starting_structure": "a calculated one from the Alexandria database"}, "ground_state": {"method": "r²SCAN+U", "program": "dft", "energy_above_hull_meV_per_atom": 21, "magnetic_order": "antiferromagnetic"}, "notes_on_the_results": {"notes": ["No polarisation is given. It would be the change from a non-polar structure that lies halfway between the crystal and a copy with its whole polarisation reversed. No such structure was found in the crystal's own cell that the atoms could reach by moving directly, without colliding. A non-polar structure that leads to no such copy may still lie nearby. Each atom is taken straight to a nearby place of its kind in the reversed copy, so routes on which a group turns far, and most on which layers slide, aren't tried. Nor are those in which spins turn over, or electrons hop between atoms."]}}